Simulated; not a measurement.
{"formula": "Ni3O4", "space_group": "Cmmm", "property": "effective masses", "method": {"name": "r²SCAN+U without spin–orbit coupling or phonons, as the bare bands' conductivity masses, averaged over each edge's carriers at 300 K", "program": "The DFT code and BoltzTraP2 26.3.1", "known_error": "We have no test on magnets, whose masses depend strongly on the functional and the U."}, "notes": ["A carrier's mass is the harmonic mean over directions.", "The distance to the next band is the least at one k-point, among the states within 0.1 eV of the edge.", "The moments are held in their order, which a real crystal may have lost at 300 K. Another order, even of nearly the same energy, can halve or double a heavy mass.", "These masses can depend strongly on the U, and with the same U two codes differed by a quarter in one of our tests. Real carriers in such a crystal may hop as small polarons, which are left out.", "The remaining notes are on the crystal's structure and ground state.", "In our tests on oxides of divalent Mn or Ni, the gap in r²SCAN with a U was mostly too narrow, by up to 1.8 eV.", "r²SCAN+U can choose the wrong magnetic order, or give one to a crystal that really has none."], "caution": "Some of these results are doubtful; see the notes after them.", "values": {"electron_mass_mₑ": 0.88, "electron_masses_by_direction_mₑ": {"along b": 0.7, "along c": 1.0, "along a": 1.0}, "electron_density_of_states_mass_mₑ": 0.86, "effective_density_of_conduction_states_at_300_K_per_cm3": 2e+19, "distance_to_the_next_conduction_band_of_its_spin_eV": 0.44, "hole_mass_mₑ": 2.0, "hole_masses_by_direction_mₑ": {"along b": 1.6, "along a": 2.3, "along c": 2.5}, "hole_density_of_states_mass_mₑ": 6.7, "effective_density_of_valence_states_at_300_K_per_cm3": 4.3e+20, "distance_to_the_next_valence_band_of_its_spin_eV": 0.02}, "structure": {"cell": {"a": 5.942, "b": 8.202, "c": 2.847}, "sites": [["Ni", "2a", 0, 0, 0], ["Ni", "4f", 0.25, 0.25, 0.5], ["O", "4h", 0.2067, 0, 0.5], ["O", "4i", 0, 0.227, 0]], "relaxed_in": "r²SCAN+U (U = 2.4 eV on Ni)", "starting_structure": "a calculated one from the Materials Project"}, "ground_state": {"method": "r²SCAN+U", "program": "dft", "energy_above_hull_meV_per_atom": 10, "magnetic_order": "antiferromagnetic"}, "notes_on_the_results": {"notes": ["The gap of these bands, 1.21 eV, is well under HSE06's, 2.25, but HSE06 can overstate the gaps of such compounds, so either may be the nearer.", "The magnetic cell is twice as large as the crystal's primitive cell. That folds the bands, so the next band can be the same one, brought from another wavevector."]}, "run_times": {"this_property": ["r²SCAN+U single point with band energies, 6 runs (14 atoms, 300 k-points, spin-polarised): from 11 s (bands at 17 k-points) to 66 s (bands at 320 k-points) on 16 vCPUs, summing to 4.6 min.", "BoltzTraP2, band interpolation and Boltzmann transport (14 atoms, 12 bands, 606 irreducible k-points): 61 s on 4 vCPUs (AMD EPYC).", "Together these used 78 vCPU-minutes."]}}